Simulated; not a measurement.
{"formula": "LiFeN", "space_group": "Pnma", "property": "Bader charges", "method": {"name": "r²SCAN, with Bader's analysis of the density", "program": "our DFT code", "known_error": "In our tests on over 100 crystals, our DFT code's and VASP's mean charges of an element differed by 0.01 e in the median, and by about 0.3 e at most, in perchlorates, where our DFT code's match a calculation with all the electrons."}, "notes": ["A Bader charge is not an oxidation state: in a salt it's usually smaller, and in an alloy it also counts how the atoms share the space.", "Our own script averages the atoms' charges, and gives any maximum of the density on a bond between two like atoms of a non-metal or metalloid to those atoms.", "The remaining notes are on the crystal's structure and ground state.", "r²SCAN can choose the wrong magnetic order, or give one to a crystal that really has none."], "caution": "The crystal's structure or ground state is in some doubt; see the notes after the results.", "values": {"mean_charges_e": {"Li": 0.87, "Fe": 0.82, "N": -1.69}, "mean_basin_volumes_Å3": {"Li": 3.4, "Fe": 15.3, "N": 15.0}}, "structure": {"cell": {"a": 9.939, "b": 2.919, "c": 4.649}, "sites": [["Li", "4c", 0.0481, 0.25, 0.1914], ["Fe", "4c", 0.2128, 0.25, 0.7494], ["N", "4c", 0.3539, 0.25, 0.4596]], "relaxed_in": "r²SCAN", "starting_structure": "a calculated one from the Materials Project"}, "ground_state": {"method": "r²SCAN", "program": "our DFT code", "energy_above_hull_meV_per_atom": 17, "magnetic_order": "antiferromagnetic"}, "notes_on_the_results": {"notes": ["The remaining notes are on the crystal's structure and ground state.", "The crystal's relaxation moved far from the starting structure.", "The crystal lies 17 meV per atom above another structure of this formula, one from Alexandria in space group Pmn2_1.", "In its magnetic order, a distortion strains the crystal by up to 0.8% and shifts atoms by up to 0.03 Å, which is averaged out in the structure that is given.", "Without a U, the gap in r²SCAN of a compound with moments on an open d shell can be several times too narrow."]}, "run_times": {"this_property": ["Our DFT code, r²SCAN single point with Bader charges (24 atoms, 144 k-points, spin-polarised): 70 s on 16 vCPUs (Intel Xeon)."]}}